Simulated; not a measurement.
{"formula": "La2AlGe3", "space_group": "Pmm2", "property": "Bader charges", "method": {"name": "r²SCAN, with Bader's analysis of the density", "program": "our DFT code", "known_error": "In our tests on over 100 crystals, our DFT code's and VASP's mean charges of an element differed by 0.01 e in the median, and by about 0.3 e at most, in perchlorates, where our DFT code's match a calculation with all the electrons."}, "notes": ["Sites are numbered by element in the order of the structure's list, and are given only where an element's atoms differ by 0.05 e or more.", "A Bader charge is not an oxidation state: in a salt it's usually smaller, and in an alloy it also counts how the atoms share the space.", "Our own script averages the atoms' charges, and gives any maximum of the density on a bond between two like atoms of a non-metal or metalloid to those atoms.", "Electrons between the atoms, as in an electride, count as an atom's unless the density has a maximum there."], "caution": "The crystal's structure or ground state is in some doubt; see the notes after the results.", "structure": {"cell": {"a": 4.362, "b": 4.355, "c": 7.544}, "sites": [["La", "1a", 0, 0, 0], ["La", "1b", 0, 0.5, 0.4853], ["Al", "1c", 0.5, 0, 0.661], ["Ge", "1c", 0.5, 0, 0.3325], ["Ge", "1d", 0.5, 0.5, 0.1604], ["Ge", "1d", 0.5, 0.5, 0.8203]], "relaxed_in": "r²SCAN", "starting_structure": "a calculated one from the Alexandria database"}, "values": {"mean_charges_e": {"La": 1.42, "Al": 0.89, "Ge": -1.24}, "charges_of_unlike_sites_e": {"Ge1": -1.26, "Ge2": -0.72, "Ge3": -1.74}, "mean_basin_volumes_Å3": {"La": 23.8, "Al": 15.2, "Ge": 26.8}}, "ground_state": {"method": "r²SCAN", "program": "our DFT code", "energy_above_hull_meV_per_atom": 54, "magnetic_order": "none"}, "notes_on_the_results": {"notes": ["The remaining notes are on the crystal's structure and ground state.", "Another structure of this formula, one built by analogy in space group Pnma, lies 48 meV per atom below the crystal."]}, "run_times": {"this_property": ["Our DFT code, r²SCAN single point with Bader charges (6 atoms, 630 k-points): 62 s on 4 vCPUs (Intel Xeon)."]}}